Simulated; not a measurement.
{"formula": "CsFeI4", "space_group": "Ccce", "property": "magnetic ground state among collinear orders", "method": {"name": "r²SCAN+U+rVV10 (U = 2.5 eV on Fe)", "program": "dft", "known_error": "On oxides and halides with a U in our tests, it told rightly whether a magnet has a net moment or is an antiferromagnet in 158 of 184, missed measured ordered moments by 0.3 μB on average, and gave an order to 10 of 11 that really have none. Its competing phases and elements may have used any of our builds. Put on one zero, their energies agreed within 0.13 meV per atom in nine of ten, but about one magnetic run in fifty ended in another state."}, "notes": ["The moments are spins alone, and a site's is that within a sphere whose radius is about 0.4 of its atom's shortest bond.", "The values with spin–orbit coupling rest on a further run, with no atom moved and the spins started along c. All the others leave it out.", "In our tests on five chlorides and bromides, the gap in r²SCAN with a U was up to 1.5 eV too narrow."], "caution": "Some of these results are doubtful; see the notes after them.", "structure": {"origin_choice": 2, "cell": {"a": 9.644, "b": 12.998, "c": 9.367}, "sites": [["Cs", "4a", 0, 0.25, 0.25], ["Fe", "4b", 0, 0.25, 0.75], ["I", "16i", 0.1476, 0.1284, 0.5973]], "relaxed_in": "r²SCAN+U+rVV10 (U = 2.5 eV on Fe)", "starting_structure": "a calculated one from the Alexandria database"}, "values": {"magnetic_order": "antiferromagnetic", "kind_of_order_is_decided_in_this_method": true, "net_moment_μB_per_formula_unit": 0.0, "site_moments_μB": {"Fe": [3.83, -3.83], "I": [0.12, -0.12]}, "with_spin_orbit": {"sizes_of_spin_moments_μB": {"Fe": 3.81}}, "without_it_on_the_same_k_points": {"sizes_of_spin_moments_μB": {"Fe": 3.83}}, "list_of_orders_from_another_structure_or_filling": [{"order": "the ground state's order (spins opposed in half of the Fe–Fe pairs at 7.34 Å)", "energy_meV_per_magnetic_atom": -29}, {"order": "spins opposed in all of the Fe–Fe pairs at 7.34 Å", "energy_meV_per_magnetic_atom": -1.3}, {"order": "parallel spins", "energy_meV_per_magnetic_atom": 0}, {"order": "no moments", "energy_meV_per_magnetic_atom": 3429}]}, "ground_state": {"method": "r²SCAN+U+rVV10", "program": "dft", "energy_above_hull_meV_per_atom": 70}, "notes_on_the_results": {"notes": ["By their coarse meshes of k-points, the list's energies can be several meV off.", "The runs in the list of orders had another structure, spin state or filling of the orbitals than the ground state, so their energies don't measure the coupling of its spins.", "The crystal's relaxation began in space group P4_2/nmc with 12 atoms in the primitive cell, and didn't keep that symmetry.", "Another structure of this formula, a measured one (COD 8103982) in space group P2_1/c, lies 45 meV per atom below the crystal.", "Spins are parallel out to 6.72 Å, and opposed in all of the Fe–Fe pairs at 8.01 Å and in all at 8.09 Å. The spins form alternating (010) layers, 6.5 Å apart. In the usual tetragonal axes of the undistorted crystal, they are (110) layers. With its spins parallel, the net moment is 5.00 μB per formula unit, which counts the spin outside the spheres too.", "This is the lowest state found from four collinear starts. The list's distances and energies, per Fe, are from rougher runs with fewer k-points, on the structure to which parallel spins first relaxed. With the two compared states relaxed and with the full k-points, this state lies 21 meV per Fe below parallel spins. In the list, the state at +3429 is a metal.", "Parallel spins gain 68 meV per Fe by a distortion that changes the crystal's symmetry, to which an opposed order led, and the comparison allows for that."]}}